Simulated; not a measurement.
{"formula": "TlSbO3", "space_group": "R-3", "property": "infrared spectrum", "method": {"name": "r²SCAN+rVV10, from the harmonic vibrations at Γ and the Born charges, with the response to a field in r²SCAN", "program": "dft", "known_error": "In our tests of r²SCAN on 200 measured infrared and Raman lines of 41 crystals, half of the frequencies were within 1.6% and nine in ten within 7%, soft ones worst, but no intensity was compared with a measurement."}, "notes": ["By symmetry, the optical modes are 5Ag + 5Eg, seen in Raman spectra alone; and 4Au + 4Eu, seen in infrared spectra alone.", "Only a few kinds of bond are examined in naming a mode's motion, so it may also stretch others.", "The lines are at their harmonic, transverse frequencies. Stability away from Γ wasn't calculated. Intensities are areas, averaged over directions and for a mole of the formula as it's written. A relative one has the largest as 100, and is null where symmetry forbids the line. Brackets give the direction of the field that is absorbed. Only the main shares of the kinetic energy are given.", "The values leave out spin–orbit coupling.", "The remaining notes are on the crystal's structure and ground state.", "The gap in r²SCAN+rVV10 is typically 20 to 30% too narrow, by our tests."], "structure": {"cell": {"a": 5.322, "c": 21.064}, "sites": [["Tl", "6c", 0, 0, 0.1248], ["Sb", "6c", 0, 0, 0.3335], ["O", "18f", -0.0001, 0.381, 0.0526]], "relaxed_in": "r²SCAN+rVV10", "starting_structure": "a calculated one from the Materials Project"}, "values": {"infrared_active_lines": 8, "strongest_line_cm-1": 496, "its_intensity_km_per_mol": 1069, "total_intensity_km_per_mol": 3259, "highest_polar_longitudinal_frequency_cm-1": 663, "lines": [{"frequency_cm-1": 61, "symmetry": "Eg", "relative_intensity": null, "raman_active": true, "kinetic_energy": "Tl 100%"}, {"frequency_cm-1": 73, "symmetry": "Eu (⊥ c)", "relative_intensity": 5, "raman_active": false, "kinetic_energy": "Tl 45%, Sb 39%, O 15%"}, {"frequency_cm-1": 82, "symmetry": "Ag", "relative_intensity": null, "raman_active": true, "kinetic_energy": "Tl 100%"}, {"frequency_cm-1": 89, "symmetry": "Au (∥ c)", "relative_intensity": 6, "raman_active": false, "kinetic_energy": "Tl 44%, Sb 33%, O 23%"}, {"frequency_cm-1": 148, "symmetry": "Ag", "relative_intensity": null, "raman_active": true, "kinetic_energy": "Sb 95%"}, {"frequency_cm-1": 195, "symmetry": "Eg", "relative_intensity": null, "raman_active": true, "kinetic_energy": "O 97%"}, {"frequency_cm-1": 258, "symmetry": "Au (∥ c)", "relative_intensity": 0, "raman_active": false, "kinetic_energy": "O 92%"}, {"frequency_cm-1": 269, "symmetry": "Ag", "relative_intensity": null, "raman_active": true, "kinetic_energy": "O 100%"}, {"frequency_cm-1": 299, "symmetry": "Eu (⊥ c)", "relative_intensity": 47, "raman_active": false, "kinetic_energy": "O 87%"}, {"frequency_cm-1": 310, "symmetry": "Eg", "relative_intensity": null, "raman_active": true, "kinetic_energy": "Sb 93%"}, {"frequency_cm-1": 496, "symmetry": "Eu (⊥ c)", "relative_intensity": 100, "raman_active": false, "kinetic_energy": "O 92%", "motion": "stretches Sb–O"}, {"frequency_cm-1": 500, "symmetry": "Eg", "relative_intensity": null, "raman_active": true, "kinetic_energy": "O 100%", "motion": "stretches Sb–O"}, {"frequency_cm-1": 544, "symmetry": "Eu (⊥ c)", "relative_intensity": 67, "raman_active": false, "kinetic_energy": "O 93%", "motion": "stretches Sb–O"}, {"frequency_cm-1": 562, "symmetry": "Au (∥ c)", "relative_intensity": 79, "raman_active": false, "kinetic_energy": "O 72%, Sb 28%", "motion": "stretches Sb–O"}, {"frequency_cm-1": 602, "symmetry": "Ag", "relative_intensity": null, "raman_active": true, "kinetic_energy": "O 95%", "motion": "stretches Sb–O"}, {"frequency_cm-1": 646, "symmetry": "Eg", "relative_intensity": null, "raman_active": true, "kinetic_energy": "O 96%", "motion": "stretches Sb–O"}, {"frequency_cm-1": 648, "symmetry": "Ag", "relative_intensity": null, "raman_active": true, "kinetic_energy": "O 100%", "motion": "stretches Sb–O"}, {"frequency_cm-1": 658, "symmetry": "Au (∥ c)", "relative_intensity": 0, "raman_active": false, "kinetic_energy": "O 100%", "motion": "stretches Sb–O"}]}, "ground_state": {"method": "r²SCAN+rVV10", "program": "dft", "energy_above_hull_meV_per_atom": 0, "magnetic_order": "none"}, "notes_on_the_results": {"notes": ["The Born charges, as means over directions and each element's atoms, are 1.82 for Tl, 4.53 for Sb and −2.12 for O. A line's dipole needn't follow from the mean Born charges, since their principal values run from −2.76 to −1.20 for O."]}, "run_times": {"this_property": ["r²SCAN+rVV10 finite-difference Γ-point phonons with their ground state (10 atoms, 81 k-points): 57 s on 4 vCPUs (AMD EPYC 9R45).", "r²SCAN DFPT permittivity and Born charges with their ground state (10 atoms, 81 k-points, further k-points of its own for the field's response): 16 s on 4 vCPUs (Intel Xeon 6975P-C).", "Together these used 4.9 vCPU-minutes."]}}